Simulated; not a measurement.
{"fragment": "SiH3N(CH3)2", "formula": "SiC2H9N", "covered_by": "N(CH3)2*, 4 in the cell, or 3.6 a nm²", "face": "CoSi₂(111)", "about": "Part of a network of reactions for the thermal atomic layer deposition of CoSi2 on itself. The slab was cut from the crystal at rev-vdW-DF2's lattice (a = 5.349 Å), and is 10.7 Å thick, with its lowest 50% of atoms held and Si outermost. In rev-vdW-DF2 it had the lowest surface energy of 18 endings of 9 low-index faces that aren't polar, each in its smallest cell, at chemical potentials midway between those of the film's equilibria with its two neighbouring solids. In rev-vdW-DF2's tests of this slab with Cl, CO and an adatom, a finer k-mesh than the energies' moved an energy of adsorption by up to 0.02 eV (1.6%), a wider cell (where the site was the same) by 0.01 eV (1.2%), and more held layers by 0.09 eV (7.5%), where the percentages are of those energies' mean size.", "method": "Plane-wave PAW DFT in our DFT code. rev-vdW-DF2 made the structures and vibrations, from starts that learned potentials proposed, and r²SCAN+rVV10, optB88-vdW and RPBE are single points on those structures. optB88-vdW is close kin to rev-vdW-DF2, so their agreement shows little. RPBE has no dispersion, so it binds large fragments too weakly, to the slab and to each other. A star marks what is adsorbed. Energies are electronic, with no zero-point energy unless they say so. PET-MAD ran with D3 dispersion. The slab is Co36Si72, with its lowest 54 atoms held, in a cell of 1.12 nm² by 30 Å, with a dipole correction. Its k-mesh is 2×2 shifted for structures and 3×3 shifted for energies, which are extrapolated from a Gaussian smearing of 0.2 eV. Each energy had a search for lower electronic states. rev-vdW-DF2's also tested for a magnet, and the other methods have spin only where it found one. In a bond or a structure the slab's atoms are marked (s) and the layer's (l), and z is from the slab's highest atom under the layer alone. Atoms count as bonded within 1.22 times the sum of their covalent radii plus 0.1 Å, and hollows of different stacking aren't told apart. Wavenumbers are with the slab held still, so by the reduced mass the stretch of a bond to one of its atoms is too low, by up to about half where that atom is much the lighter. The layer is held still too, so the stretch of a heavy atom's bond to one of its light atoms can be several times too low. The layer's copies are spectators, and whatever the equation names is added to them. Every structure has that same count, which stay whole on the slab but are arranged anew, and its energy is taken against the layer alone, as its own search arranged it, which needn't be the lowest way. What is added can squeeze the spectators into the rest of a small cell, which can cost more than on a wide face at this coverage. Only a metal atom that is added, bare or in a complex, may bond to spectators, and not if one of its ligands is their like. Any other bond to one counts as another species, and so as another step. Whether such a layer would form, or last at a process's temperature, isn't tested here.", "the_layer_alone_in_rev-vdW-DF2": {"copies_by_their_bonds": {"N to 1 Co and 1 Si": 4}}, "known_errors": ["Against 9 binding energies of H, O and small molecules on Ru, Rh and Ir, derived from measurements, the mean absolute error was 0.33 eV (29% of the mean size) in rev-vdW-DF2, 0.49 (43%) in r²SCAN+rVV10, 0.33 (29%) in optB88-vdW and 0.29 (25%) in RPBE. In rev-vdW-DF2, all of them were too strong. RPBE's error is mostly that of NH₃ and two alkanes, which it binds too weakly or not at all. In rev-vdW-DF2, 7 differences between them of over 0.2 eV (0.61 on average) were 25% off, and 100% had the right sign. So rev-vdW-DF2 missed our pass mark (0.2 eV and 25%, with differences under 50% off and 85% right in sign). Trends between faces are barely tested. No measured case had a halogen, a precursor or a large ligand, or was on Mo or a compound.", "That check is of clean faces. Among spectators only two values were checked, water's binding among O on Ru and CO's barrier to burning among O on Rh (with 0.44 of a layer, against the measured 0.5), and the mean absolute error was 0.18 eV (20% of the mean size) in rev-vdW-DF2, 0.33 (37%) in r²SCAN+rVV10, 0.18 (21%) in optB88-vdW and 0.27 (30%) in RPBE. These are too few for a pass.", "A lower arrangement may exist. A fragment that is no step's reactant has seldom had such a start.", "Of 161 random states and tops on covered faces, a search twice as long from another seed found one lower by over 0.1 eV for 29 (18%), by 1.12 eV at most, and only a higher one for 25. It found one for 1 of the 2 that had none.", "In 14 random cases with no spin in the narrower cells, VASP's r²SCAN+rVV10 gave the saddles' heights over their two ends within 0.008 eV of this program's on average (1.0% of their mean size), and 0.04 eV at worst."], "search": "The learned potential PET-MAD relaxed 56 starts, and then 32 changes to the lowest. The starts brought the free molecule down onto the layer or into a hole in it, or took its poses from the clean face, so a lower form may lie behind a barrier. Another learned potential relaxed the lowest again. DFT relaxed 4 of the proposed structures.", "reaction": "SiH3N(CH3)2(g) → SiH3N(CH3)2*", "its_energy_eV": {"covered": {"rev-vdW-DF2": -0.45, "r²SCAN+rVV10": -0.5, "optB88-vdW": -0.59, "RPBE": 0.38, "range": "0.97 eV, 202% of their mean size (0.14 eV without RPBE)", "signs": "differ, but only by RPBE's"}, "clean": {"rev-vdW-DF2": -1.0, "r²SCAN+rVV10": -1.15, "optB88-vdW": -1.03, "RPBE": 0.07}}, "rise_from_the_clean_face_eV": {"rev-vdW-DF2": 0.56, "r²SCAN+rVV10": 0.64, "optB88-vdW": 0.44, "RPBE": 0.3, "range": "0.34 eV, 70% of their mean size (0.20 eV without RPBE)", "signs": "agree"}, "in_rev-vdW-DF2": {"bonded": "it lies clear of the slab", "bonded_on_the_clean_face": "N to 1 Si", "bonds_to_the_slab_Å": "none, and the nearest contact is 3.26 Å", "own_bonds_Å": {"C1–N5": 1.46, "N5–C6": 1.45, "N5–Si10": 1.73, "Si10–H11": 1.49, "Si10–H12": 1.5, "Si10–H13": 1.49}, "bader_charge_e": -0.02, "bader_charges_e": {"C1": 0.34, "N5": -1.45, "C6": 0.34, "Si10": 2.76}, "work_function_eV": {"the_layer_alone": 3.21, "with_it": 3.43}, "wavenumbers_cm-1": "37 47 53 60 77 80 149 178 249 266 276 365 660 666 697 890 943 945 992 1059 1091 1137 1172 1269 1399 1422 1425 1432 1452 1471 2088 2149 2157 2839 2844 2904 2910 2981 2992", "to_the_nearest_spectators_Å": ["H7–H(l) 2.33", "H2–H(l) 2.48", "N5–H(l) 2.64"], "structure_Å": "C1 0.00 0.00 3.88; H2 -0.11 0.11 2.78; H3 0.98 0.41 4.17; H4 -0.78 0.62 4.36; N5 -0.09 -1.40 4.25; C6 -1.32 -2.03 3.80; H7 -2.22 -1.57 4.26; H8 -1.42 -1.94 2.70; H9 -1.33 -3.10 4.05; Si10 0.73 -1.99 5.65; H11 2.11 -1.43 5.63; H12 0.11 -1.62 6.97; H13 0.75 -3.48 5.57; H(l) -4.00 -2.47 3.05; H(l) 1.49 1.58 1.60; H(l) 1.92 -1.48 2.54"}, "notes": ["SiH3N(CH3)2* is bound differently on the clean face (N to 1 Si), so the two faces' values are of unlike states."], "run_times": ["a search for a fragment's layers with the learned potential PET-MAD (189 atoms): 5,840 s on 16 vCPUs (AMD EPYC).", "anneals by molecular dynamics, and relaxations with a learned potential, and not DFT (144 atoms): 57 s on one shared H100.", "relaxations with a learned potential, and not DFT, 2 runs (144 to 157 atoms): 1 to 2 s each on one shared H100.", "rev-vdW-DF2 relaxation of a slab in our DFT code, 9 runs (144 to 157 atoms): 57 to 587 s each on 16 vCPUs (AMD EPYC, Intel Xeon).", "rev-vdW-DF2 single point on a slab in our DFT code, with a search for lower electronic states, 3 runs (144 to 157 atoms): 74 to 541 s each on 16 vCPUs (AMD EPYC, Intel Xeon).", "a search for a fragment's poses with the learned potential PET-MAD (121 atoms): 1,353 s on 16 vCPUs (AMD EPYC).", "a search for a fragment's poses among spectators with the learned potential PET-MAD (157 atoms): 903 s on 16 vCPUs (AMD EPYC).", "r²SCAN+rVV10 single point on a slab in our DFT code, with a search for lower electronic states, 2 runs (144 to 157 atoms): 218 to 220 s each on 16 vCPUs (AMD EPYC).", "optB88-vdW single point on a slab in our DFT code, with a search for lower electronic states, 2 runs (144 to 157 atoms): 76 to 243 s each on 16 vCPUs (AMD EPYC, Intel Xeon).", "RPBE single point on a slab in our DFT code, with a search for lower electronic states, 2 runs (144 to 157 atoms): 48 to 58 s each on 16 vCPUs (AMD EPYC).", "rev-vdW-DF2 force constants of an adsorbate by finite differences in our DFT code, 3 runs (157 atoms): 512 to 884 s each on 16 vCPUs (AMD EPYC, Intel Xeon)."]}